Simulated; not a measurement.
{"formula": "HgSnSe", "space_group": "R3m", "property": "band gap under pressure", "method": {"name": "r²SCAN+rVV10, from cells of slightly less and more volume with the shape and atoms relaxed, at 0 K", "program": "dft", "known_error": "In our tests of r²SCAN on nine mostly stiff crystals without moments, the gap's dE/d ln V was on average 1.0 eV from the measured one and its dE/dP 7 meV per GPa, though a soft crystal's error per GPa can be many times that."}, "notes": ["Its molecules, chains or layers are only weakly bound to one another, so the modulus, and any slope per GPa, is rough.", "The slopes leave out spin–orbit coupling, which can change them.", "The remaining notes are on the crystal's structure and ground state.", "The gap in r²SCAN+rVV10 is typically 20 to 30% too narrow, by our tests."], "caution": "Some of these results are doubtful; see the notes after them.", "structure": {"cell": {"a": 3.761, "c": 25.84}, "sites": [["Hg", "3a", 0, 0, 0], ["Sn", "3a", 0, 0, 0.1428], ["Se", "3a", 0, 0, 0.8714]], "relaxed_in": "r²SCAN+rVV10", "starting_structure": "a calculated one from the Alexandria database"}, "values": {"gap_slope_with_pressure_meV_per_GPa": -397, "gap_slope_with_log_volume_eV": 4.83, "least_direct_gap_slope_with_log_volume_eV": 4.2, "hydrostatic_bulk_modulus_GPa": 12.2}, "ground_state": {"method": "r²SCAN+rVV10", "program": "dft", "energy_above_hull_meV_per_atom": 193, "band_gap_eV": 1.43, "band_gap_with_spin_orbit_eV": 1.38, "magnetic_order": "none"}, "notes_on_the_results": {"notes": ["With 2% less and more volume (steps of 0.02 in ln V), and the shape and atoms relaxed, the pressure changes by +0.26 and −0.23 GPa, which is a bulk modulus of 12.2 GPa. Each 1% of volume changes a by 0.24% and c by 0.52%.", "The r²SCAN+rVV10 gap changes by −99 meV when squeezed and by +95 meV when stretched, so dE/d ln V is 4.83 eV and dE/dP is −396.8 meV per GPa.", "The least direct gap changes by −85 meV when squeezed and by +83 meV when stretched, so its dE/d ln V is 4.20 eV and its dE/dP is −345.4 meV per GPa.", "A small strain leads to a lower energy, so the structure may be unstable, and these results are for it with its symmetry kept.", "The remaining notes are on the crystal's structure and ground state.", "Another structure of this formula, one from Alexandria in space group Cmme, lies 150 meV per atom below the crystal."]}, "run_times": {"this_property": ["r²SCAN+rVV10 relaxation in a fixed cell, 5 runs (3 atoms, 432 k-points): from 12 s (1 step) to 27 s (5 steps) on 4 vCPUs (AMD EPYC), summing to 98 s.", "r²SCAN+rVV10 single point with band energies, 3 runs (3 atoms, 100 k-points, bands at 41 k-points): 7 to 8 s each on 4 vCPUs (AMD EPYC), summing to 23 s.", "Together these used 8.1 vCPU-minutes."]}}